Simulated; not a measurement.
{"formula": "Ti5Rh4Zn", "space_group": "P4/mmm", "property": "Bader charges", "method": {"name": "r²SCAN, with Bader's analysis of the density", "program": "our DFT code", "known_error": "In our tests on over 100 crystals, our DFT code's and VASP's mean charges of an element differed by 0.01 e in the median, and by about 0.3 e at most, in perchlorates, where our DFT code's match a calculation with all the electrons."}, "notes": ["Sites are numbered by element in the order of the structure's list, and are given only where an element's atoms differ by 0.05 e or more.", "A Bader charge is not an oxidation state: in a salt it's usually smaller, and in an alloy it also counts how the atoms share the space.", "Our own script averages the atoms' charges, and gives any maximum of the density on a bond between two like atoms of a non-metal or metalloid to those atoms.", "Electrons between the atoms, as in an electride, count as an atom's unless the density has a maximum there."], "values": {"mean_charges_e": {"Ti": 1.39, "Rh": -1.5, "Zn": -0.97}, "charges_of_unlike_sites_e": {"Ti1": 1.45, "Ti2": 1.44, "Ti3": 1.31, "Rh1": -1.46, "Rh2": -1.54}, "mean_basin_volumes_Å3": {"Ti": 10.0, "Rh": 20.2, "Zn": 17.7}}, "structure": {"cell": {"a": 3.146, "c": 14.988}, "sites": [["Ti", "1a", 0, 0, 0], ["Ti", "2g", 0, 0, 0.1989], ["Ti", "2g", 0, 0, 0.3972], ["Rh", "2h", 0.5, 0.5, 0.0989], ["Rh", "2h", 0.5, 0.5, 0.2985], ["Zn", "1d", 0.5, 0.5, 0.5]], "relaxed_in": "r²SCAN", "starting_structure": "a calculated one from the Alexandria database"}, "ground_state": {"method": "r²SCAN", "program": "our DFT code", "energy_above_hull_meV_per_atom": 75, "magnetic_order": "none"}, "run_times": {"this_property": ["Our DFT code, r²SCAN single point with Bader charges (10 atoms, 576 k-points): 27 s on 4 vCPUs (AMD EPYC)."]}}